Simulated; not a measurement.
{"formula": "SrSc2S4", "space_group": "Pnma", "property": "band gap", "method": {"name": "HSE06, without phonons or spin–orbit coupling, but for the values that name the coupling", "program": "dft", "known_error": "In our tests on 150 semiconductors to which it gave 1 to 4 eV, HSE06 missed the measured gap by 0.3 eV on average, and was up to about 1 eV too narrow in ionic ones."}, "values": {"band_gap_eV": 2.33, "gap_type": "direct", "valence_top_at": "Γ", "conduction_bottom_at": "Γ", "least_direct_gap_eV": 2.33, "band_gap_with_spin_orbit_eV": 2.32}, "structure": {"cell": {"a": 11.692, "b": 3.793, "c": 13.707}, "sites": [["Sr", "4c", 0.2392, 0.25, 0.1661], ["Sc", "4c", 0.0598, 0.25, 0.3903], ["Sc", "4c", 0.0811, 0.25, 0.9014], ["S", "4c", 0.0863, 0.25, 0.5747], ["S", "4c", 0.2964, 0.25, 0.8398], ["S", "4c", 0.3777, 0.25, 0.5269], ["S", "4c", 0.4721, 0.25, 0.2844]], "relaxed_in": "r²SCAN", "starting_structure": "a measured one from the Crystallography Open Database"}, "ground_state": {"method": "r²SCAN", "program": "dft", "energy_above_hull_meV_per_atom": 0, "band_gap_eV": 1.72, "magnetic_order": "none"}, "notes_on_the_results": {"notes": ["The gap with spin–orbit coupling is HSE06's, less the 0.01 eV that the coupling takes from the gap in r²SCAN on this structure."]}, "run_times": {"this_property": ["HSE06 single point with band energies (28 atoms, 24 k-points, bands at 2 k-points): 33 s on 32 vCPUs (AMD EPYC).", "r²SCAN+SOC single point with band energies (28 atoms, 20 k-points, with a search for the band edges over many further k-points): 39 s on 16 vCPUs (AMD EPYC).", "Together these used 28 vCPU-minutes.", "Of these, the runs added for a study of the band edges with spin–orbit coupling (methods run: r²SCAN+SOC) used 10 vCPU-minutes.", "A calculation may also rest on runs that weren't added for it."]}}